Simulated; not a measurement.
{"formula": "LaAlO3", "space_group": "Cmcm", "property": "point defect", "of": {"defect": "Al on La's site", "site": ["La", "8e", 0.3292, 0, 0]}, "method": {"name": "r²SCAN supercell at one k-point, searched from several starting structures in PBEsol, corrected for its size, and set against HSE06's band edges", "program": "VASP 6.6.1, with our DFT code for the band edges and the permittivity, and pydefect 0.10.1 for the correction", "known_error": "This sort of defect wasn't checked systematically, but donors' levels deeper than 0.1 eV were 0.4 eV from measured ones on average, and anion vacancies' 0.6 eV, and localised holes were up to 0.8 eV too deep; formation energies were 0.5 eV off for Schottky and Frenkel pairs, nearly all in halides, and a like calculation of neutral oxygen vacancies was 0.8 eV off."}, "notes": ["O₂ is taken as no richer than at 1000 K and 1 bar, and all else is at 0 K.", "The remaining notes are on the crystal's structure and ground state.", "The gap in r²SCAN is typically 20 to 30% too narrow, by our tests."], "caution": "Some of these results are doubtful; see the notes after them.", "structure": {"cell": {"a": 12.304, "b": 7.095, "c": 10.177}, "sites": [["La", "4a", 0, 0, 0], ["La", "8e", 0.3292, 0, 0], ["Al", "4c", 0, 0.406, 0.25], ["Al", "8g", 0.1289, 0.7944, 0.25], ["O", "4c", 0, 0.9042, 0.25], ["O", "8f", 0, 0.3118, 0.0911], ["O", "8g", 0.1191, 0.5458, 0.25], ["O", "16h", 0.1773, 0.1565, 0.5936]], "relaxed_in": "r²SCAN", "starting_structure": "a calculated one from the Alexandria database"}, "values": {"host_band_gap_eV": 6.08, "stable_charges": [1, 0, -1, -2], "transition_levels": [{"charges": "+1/0", "above_valence_band_eV": 1.3, "below_conduction_band_eV": 4.78, "kind": "hole localised at the defect"}, {"charges": "0/-1", "above_valence_band_eV": 5.08, "below_conduction_band_eV": 1.0}, {"charges": "-1/-2", "above_valence_band_eV": 5.98, "below_conduction_band_eV": 0.1}], "formation_energy_with_fermi_level_at_valence_band_top_eV": {"+3": 1.93, "+2": 2.38, "+1": 1.65, "0": 2.94, "-1": 8.03, "-2": 14.01}, "formation_energy_with_fermi_level_in_mid_gap_eV": 2.94, "growth_for_these_energies": {"favours_the_defect": "most", "chemical_potentials_from_elements_at_0_K_eV": {"Al": -0.16, "La": -1.45}, "in_equilibrium_with": ["solid Al₂O₃ from the Materials Project"]}, "opposite_growth": {"chemical_potentials_from_elements_at_0_K_eV": {"Al": -0.26, "La": -1.16}, "in_equilibrium_with": ["solid La₄Al₂O₉ from the Materials Project"], "adds_to_formation_energy_eV": 0.39}, "unpaired_electrons": {"+1": 1, "0": 0, "-1": 1, "-2": 0}, "capture_of_a_carrier": {"charge_before": 1, "captures": "electron", "zero_phonon_line_eV": 4.78, "relaxation_energy_eV": 1.32, "mean_phonon_energy_meV": 56, "huang_rhys_factor": 23.6, "classical_barrier_to_nonradiative_capture_eV": 2.26, "emission_peak_if_radiative_eV": 3.46, "emission_width_at_300_K_eV": 0.72}}, "ground_state": {"method": "r²SCAN", "program": "our DFT code", "energy_above_hull_meV_per_atom": 50, "magnetic_order": "none"}, "notes_on_the_results": {"notes": ["Charges from +4 to −2 were calculated, in a supercell of 90 atoms whose images lie 10.2 Å apart. There, at one mean-value k-point, away from Γ, VASP relaxed 27 defect structures with PBEsol, and then, with r²SCAN, the best at each charge that the defect held. A relaxation stops, often at its first step in the second functional, once it is predicted to gain under 4 meV more in the first or 8 meV in the second, and that gain is counted. One that runs out of steps may have up to 50 meV left. The size correction (after Kumagai and Oba) uses a static permittivity of 10.8 to 15.0 by axis. Of two sites it is on the one that is lowest at a charge of 0, by 0.10 eV in PBEsol. Its other charges were started only there, and on another site its levels may differ.", "Aligned by the mean electrostatic potential, HSE06's valence-band top lies 0.75 eV below r²SCAN's, and its conduction-band bottom 0.31 eV above r²SCAN's, whose gap is 5.02 eV with the supercell's settings. Unless it is said below, a deep level stays put while those edges move, so its depth changes by that edge's shift.", "At the level (+1/0) the hole is localised on a single O (one with 1 Al and 2 La neighbours). Its energy is taken from the orbital that it empties, in the distorted cell with that orbital filled, since r²SCAN would spread it out, and moves with the valence-band top from r²SCAN to HSE06.", "At a charge of 0, it has 4 O at 1.75 to 1.97 Å, where La had 8 O at 2.37 to 2.66 Å (of which 4 O are now 3.47 to 3.81 Å away), and lies 1.1 Å off the site. At a charge of −1, with one unpaired electron and 51% of the atoms' spin on one Al, it has 3 O at 1.80 to 1.86 Å, where La had 8 O at 2.37 to 2.66 Å (of which 5 O are now 2.87 to 3.78 Å away), and lies 0.8 Å off the site. At a charge of −2, it has 2 O at 1.88 Å, where La had 8 O at 2.37 to 2.66 Å (of which 6 O are now 2.99 to 3.62 Å away), and lies 0.6 Å off the site. At a charge of +1 the defect has the localised hole. 84% of its orbital is on one O. The O's bond to Al, of 1.72 Å, lengthens by 0.05 Å, and its 2 bonds to La, of 2.27 to 2.47 Å, lengthen by between 0.18 and 0.26 Å. The O moves 0.20 Å relative to those neighbours.", "At a charge of +2 it or the atoms near it can rearrange, but the best such structure that was found misses being stable by 0.73 eV where it comes nearest: it has 5 O at 1.84 to 1.99 Å, where La had 8 O at 2.37 to 2.66 Å (of which 3 O are now 2.72 to 3.64 Å away), and lies 0.8 Å off the site, and one O atom has moved 1.7 Å towards the defect's site, and two O have formed a bond of 1.50 Å.", "At a charge of +1 the defect can capture an electron from the conduction-band bottom, which frees 4.78 eV. The atoms then move, by 3.0 amu^½ Å in mass-weighted distance, and give 1.32 eV to phonons, so the emission peaks at 3.46 eV. Of that relaxation, 0.38 eV is the correction for the cell's size, mostly for the ions' polarisation beyond it. The motion and its forces are only those within the cell. By the forces that set off that motion, the phonons' mean energy is 56 meV, and so the Huang–Rhys factor is 24. That makes the band 0.64 eV wide at half its height in the cold, and 0.72 eV at 300 K. The two states' parabolas cross 2.3 eV up, which is the classical barrier to capture without light. Any error in HSE06's gap passes into these energies. Stiff modes rule the phonons' mean energy, so the Huang–Rhys factor is a lower bound. In our tests in GaN, this method's emission peaks were 0.15 to 0.9 eV too low.", "Much of the conduction-band bottom lies on La, whose 4f levels r²SCAN misplaces, so the defect's levels are less sure than usual. That near the conduction-band bottom, and at so high a charge, (−1/−2) may not lie in the gap at all, given the error of the correction for the cell's size.", "By this method a hole also traps itself in the perfect crystal, by 0.72 eV, so no more than the rest of its depth binds it to the defect.", "The level (−1/−2) lies inside r²SCAN's own conduction band, and would leave the gap if it moved with that edge to HSE06's. An electron that might trap itself beside it wasn't sought. This Al has its usual valence at a charge of 0, so at −2 the last electrons may be trapped on the host's atoms beside it. Only the nearest neighbours are listed, so longer bonds may be left out. HSE06 often makes so wide a gap too narrow, by a few tenths of an eV or, in the widest, by over 2 eV, so levels may lie further from one edge or both than is given, and one just inside the true gap may be missed. The edges' error also passes into the formation energies of charged states, and of those with a shallow or localised carrier.", "The remaining notes are on the crystal's structure and ground state.", "The crystal lies 50 meV per atom above another structure of this formula, a measured one (COD 1521190) in space group R-3c."]}, "run_times": {"this_property": ["Our DFT code, r²SCAN single point (30 atoms, 24 k-points): 14 s on 4 vCPUs (AMD EPYC).", "Our DFT code, HSE06 single point with band energies (30 atoms, 18 k-points, bands at 1 k-point): 3.4 min on 16 vCPUs (AMD EPYC).", "Our DFT code, r²SCAN single point with band energies (30 atoms, 48 k-points, bands at 4 k-points): 19 s on 4 vCPUs (AMD EPYC).", "Our DFT code, r²SCAN DFPT Γ-point phonons, permittivity and Born charges with their ground state (30 atoms, 24 k-points, further k-points of its own for the field's response): 66 s on 16 vCPUs (AMD EPYC).", "pydefect, finite-size charge corrections, 37 runs: 2 to 10 s each on 4 vCPUs (AMD EPYC), summing to 2.0 min.", "Its runs, timed or not, include those on the perfect crystal, and any on an element, but not those behind its hull of competing phases."]}}